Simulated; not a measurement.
{"formula": "LaRuSn2", "space_group": "Cmcm", "property": "plasma frequency and Fermi velocity", "method": {"name": "r²SCAN", "program": "The DFT code and BoltzTraP2 26.3.1", "known_error": "In our tests on 28 metals, its plasma frequencies missed the measured ones by 13% in the median and were mostly too high, most of all in the magnets Fe and FeSn, at 1.7 and 2.6 times the measured."}, "notes": ["BoltzTraP2 interpolated the bands from 484 irreducible k-points. The sums over the Fermi surface are at 300 K, without spin–orbit coupling. The plasma frequency is Drude's, unscreened. All electrons are taken to have one mean free path λ, which isn't calculated. Correlations that make electrons heavier are left out."], "caution": "The crystal's structure or ground state is in some doubt; see the notes after the results.", "structure": {"cell": {"a": 4.552, "b": 19.085, "c": 4.612}, "sites": [["La", "4c", 0, 0.1135, 0.25], ["Ru", "4c", 0, 0.3221, 0.25], ["Sn", "4c", 0, 0.4558, 0.25], ["Sn", "4c", 0, 0.7494, 0.25]], "relaxed_in": "r²SCAN", "starting_structure": "a calculated one from the Alexandria database"}, "values": {"plasma_frequency_eV": 4.04, "rms_fermi_velocity_1e5_m_per_s": 4.59, "resistivity_times_mean_free_path_1e-16_ohm_m2": 14.8, "lowest_plasma_frequency_eV": 2.66, "highest_plasma_frequency_eV": 4.71, "resistivity_times_mean_free_path_along_best_axis_1e-16_ohm_m2": 11.2, "resistivity_times_mean_free_path_along_worst_axis_1e-16_ohm_m2": 29.0}, "ground_state": {"method": "r²SCAN", "program": "dft", "energy_above_hull_meV_per_atom": 53, "magnetic_order": "none"}, "notes_on_the_results": {"notes": ["The plasma frequency is 4.71 eV along c, 4.44 along a and 2.66 along b, with a root mean square of 4.04. On their own k-mesh, these sums have 0.74 states per eV and atom at the Fermi level.", "The resistivity times λ is 11.2 × 10⁻¹⁶ Ω m² along c, 12.8 along a and 29.0 along b, with a harmonic mean of 14.8.", "The remaining notes are on the crystal's structure and ground state.", "Another structure of this formula, one from Alexandria in space group Cmcm too but with its atoms arranged differently, lies 35 meV per atom below the crystal."]}, "run_times": {"this_property": ["r²SCAN single point with band energies (8 atoms, 280 k-points, bands at 79 k-points): 42 s on 4 vCPUs (Intel Xeon).", "r²SCAN single point with band energies, 4 runs (8 atoms, 280 k-points): from 7 s (bands at 320 k-points) to 27 s (bands at 192 k-points) on 16 vCPUs, summing to 73 s.", "BoltzTraP2, band interpolation and Boltzmann transport, 3 runs (8 atoms, 6 bands): from 3 s (79 irreducible k-points) to 5 s (192 irreducible k-points) on 4 vCPUs (AMD EPYC), summing to 12 s.", "Together these used 23 vCPU-minutes."]}}